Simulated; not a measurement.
{"formula": "Sr4(BO3)2(O2)", "space_group": "P-1", "property": "Bader charges", "method": {"name": "r²SCAN, with Bader's analysis of the density", "program": "our DFT code", "known_error": "In our tests on over 100 crystals, our DFT code's and VASP's mean charges of an element differed by 0.01 e in the median, and by about 0.3 e at most, in perchlorates, where our DFT code's match a calculation with all the electrons."}, "notes": ["Sites are numbered by element in the order of the structure's list, and are given only where an element's atoms differ by 0.05 e or more.", "A Bader charge is not an oxidation state: in a salt it's usually smaller, and in an alloy it also counts how the atoms share the space.", "Our own script averages the atoms' charges, and gives any maximum of the density on a bond between two like atoms of a non-metal or metalloid to those atoms.", "The remaining notes are on the crystal's structure and ground state.", "The gap in r²SCAN is typically 20 to 30% too narrow, by our tests."], "caution": "The crystal's structure or ground state is in some doubt; see the notes after the results.", "structure": {"cell": {"a": 6.66, "b": 8.706, "c": 8.63, "alpha": 120.43, "beta": 88.8, "gamma": 104.02}, "sites": [["Sr", "2i", 0.1696, 0.102, 0.3814], ["Sr", "2i", 0.2138, 0.3902, 0.8776], ["Sr", "2i", 0.2615, 0.6093, 0.465], ["Sr", "2i", 0.278, 0.0181, 0.9069], ["B", "2i", 0.0032, 0.3089, 0.1385], ["B", "2i", 0.4708, 0.6382, 0.7811], ["O", "2i", -0.001, 0.2861, 0.2877], ["O", "2i", 0.0421, 0.8449, 0.0355], ["O", "2i", 0.0595, 0.484, 0.167], ["O", "2i", 0.2161, 0.0708, 0.6526], ["O", "2i", 0.1792, 0.8838, 0.4874], ["O", "2i", 0.3757, 0.465, 0.6343], ["O", "2i", 0.4897, 0.202, 0.2307], ["O", "2i", 0.4728, 0.3455, 0.0578]], "relaxed_in": "r²SCAN", "starting_structure": "a calculated one from the Alexandria database"}, "values": {"mean_charges_e": {"Sr": 1.63, "B": 2.38, "O": -1.41}, "charges_of_unlike_sites_e": {"O1": -1.61, "O2": -1.62, "O3": -1.61, "O4": -0.84, "O5": -0.78, "O6": -1.62, "O7": -1.62, "O8": -1.61}, "mean_basin_volumes_Å3": {"Sr": 17.2, "B": 1.7, "O": 16.5}}, "ground_state": {"method": "r²SCAN", "program": "our DFT code", "energy_above_hull_meV_per_atom": 53, "magnetic_order": "none"}, "notes_on_the_results": {"notes": ["The remaining notes are on the crystal's structure and ground state.", "The crystal's relaxation moved far from the starting structure."]}, "run_times": {"this_property": ["Our DFT code, r²SCAN single point with Bader charges (28 atoms, 120 k-points): 22 s on 16 vCPUs (AMD EPYC)."]}}